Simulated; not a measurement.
{"formula": "Na4Y3PuSe8", "space_group": "R-3m", "property": "orbital make-up of the electronic states", "method": {"name": "r²SCAN+rVV10, with Löwdin's projections of the states", "program": "our DFT code", "known_error": "In our tests on 61 crystals, our DFT code and VASP agreed within 0.05 eV on a centre and 1 point on a share nine times in ten, but another choice of orbitals often changes a share by 10 to 60% of itself, and typically moves a centre by 0.1 eV, or by 0.3 for an early metal's d and 0.7 for a metal's p."}, "notes": ["Our DFT code projects the states on free atoms' orbitals, made orthogonal by Löwdin's method, and our own script averages over energy, so counts and shares are approximate.", "A shell's centre is the mean energy of the middle 80% of its filled states, over all its element's atoms, and its marks are the means around their 10% and 90% points. Its count includes its share of the bonds, so a formally empty shell has one too.", "In reality the 5f states of Pu are much changed by spin–orbit coupling and by correlation, which are left out, so their figures are only a rough guide.", "The shares of the highest filled and the lowest empty state are means over any states that are degenerate with them. Those within 0.3 eV can differ, since a flatter band nearby can outweigh that state.", "The rest of the states lies in shells that aren't named, such as most elements' outer s, or in no orbital, as between the atoms. Most metals' empty p shells aren't projected on, so their neighbours' counts and shares take in part of that weight.", "The d shells of Y and Pu are wide enough to take in part of the neighbours' states, so their weight in the filled states can be too high.", "These states are calculated without spin–orbit coupling, which would split Se 4p.", "The remaining notes are on the crystal's structure and ground state.", "A partly filled 5f shell has several states in r²SCAN, and a calculation can end in one that is up to 0.1 eV per atom above the lowest, with another gap and another ranking of the magnetic orders.", "r²SCAN puts the filled 5f levels of plutonium too high and the empty ones too low, so the real gap may be much wider than r²SCAN's.", "With spin–orbit coupling a gap in r²SCAN+rVV10 is usually too narrow, so it needn't be nearer the real one than the gap without.", "r²SCAN+rVV10 can choose the wrong magnetic order, or give one to a crystal that really has none."], "caution": "The crystal's structure or ground state is in some doubt; see the notes after the results.", "values": {"filled_shells": {"Y 4d": {"electrons_per_atom": 1.8, "centre_eV": null, "lower_mark_eV": null, "upper_mark_eV": -1.9}, "Pu 6d": {"electrons_per_atom": 2.1, "centre_eV": null, "lower_mark_eV": null, "upper_mark_eV": -2.1}, "Pu 5f": {"electrons_per_atom": 5.3, "centre_eV": -0.56, "lower_mark_eV": -1.9, "upper_mark_eV": 0.0}, "Se 4p": {"electrons_per_atom": 4.8, "centre_eV": -2.49, "lower_mark_eV": -3.7, "upper_mark_eV": -1.5}}, "shares_within_0.3_eV_of_the_valence_band_top_percent": {"Pu 5f": 91, "Se 4p": 7, "Y 4d": 1, "the rest": 1}, "shares_within_0.3_eV_of_the_conduction_band_bottom_percent": {"Pu 5f": 86, "Se 4p": 8, "Y 4d": 4, "the rest": 2}, "shares_of_the_highest_filled_state_percent": {"Pu 5f": 98, "Se 4p": 1}, "shares_of_the_lowest_empty_state_percent": {"Pu 5f": 90, "Y 4d": 5, "Se 4p": 3, "the rest": 2}}, "structure": {"cell": {"a": 8.285, "c": 20.56}, "sites": [["Na", "3a", 0, 0, 0], ["Na", "9e", 0.5, 0, 0], ["Y", "9d", 0.5, 0, 0.5], ["Pu", "3b", 0, 0, 0.5], ["Se", "6c", 0, 0, 0.2444], ["Se", "18h", 0.1642, 0.8358, 0.0885]], "relaxed_in": "r²SCAN+rVV10", "starting_structure": "a calculated one from the Alexandria database"}, "ground_state": {"method": "r²SCAN+rVV10", "program": "our DFT code", "energy_above_hull_meV_per_atom": 1, "magnetic_order": "antiferromagnetic"}, "notes_on_the_results": {"notes": ["Part of Y 4d lies far down, among the s bands, which pull its lower mark down to −11.1 eV, and can pull its centre too, which comes out at −3.47 eV, so neither is given as a value.", "Part of Pu 6d lies far down, among the s bands, which pull its lower mark down to −12.6 eV, and can pull its centre too, which comes out at −4.56 eV, so neither is given as a value.", "Energies are from the valence-band top, and states are counted down to −12 eV, or −17 for Y 4d, Pu 6d and Se 4p. A shell may have gaps between its marks, so its centre is a mean and needn't be a level. Weight in a distant band can pull a mark far out, and the centre too.", "The remaining notes are on the crystal's structure and ground state.", "The ground state's moments on plutonium are the spins alone, without the orbital moments that spin–orbit coupling brings. The real moments on plutonium, and their order, may be quite different, or they may vanish.", "The ground state's band edges weren't searched for again with spin–orbit coupling, so its gap with that may be too wide."]}, "run_times": {"this_property": ["Our DFT code, r²SCAN+rVV10 single point with density of states (32 atoms, 75 k-points, 256-point k-mesh for the density of states, spin-polarised): 23 min on 16 vCPUs (Intel Xeon)."]}}